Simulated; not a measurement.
{"formula": "La2Cu2Zn3", "space_group": "C2/m", "property": "orbital make-up of the electronic states", "method": {"name": "r²SCAN, with Löwdin's projections of the states", "program": "our DFT code", "known_error": "In our tests on 61 crystals, our DFT code and VASP agreed within 0.05 eV on a centre and 1 point on a share nine times in ten, but another choice of orbitals often changes a share by 10 to 60% of itself, and typically moves a centre by 0.1 eV, or by 0.3 for an early metal's d and 0.7 for a metal's p."}, "notes": ["Our DFT code projects the states on free atoms' orbitals, made orthogonal by Löwdin's method, and our own script averages over energy, so counts and shares are approximate.", "A shell's centre is the mean energy of the middle 80% of its filled states, over all its element's atoms, and its marks are the means around their 10% and 90% points. Its count includes its share of the bonds, so a formally empty shell has one too.", "In our tests against measurement (in arXiv:1505.05245 and arXiv:2007.11150), r²SCAN put the d states of Zn and Cd 1.6 to 3.2 eV too high.", "Energies are from the Fermi level, and states are counted down to −12 eV, or −17 for La 5d and Zn 3d. A shell may have gaps between its marks, so its centre is a mean and needn't be a level. Weight in a distant band can pull a mark far out, and the centre too.", "Densities of states are of both spins, and are converged to about 5%, except beside narrow peaks and in dips. Those at the Fermi level are averaged over about 0.1 eV, so beside a steep edge they take in its tail.", "The rest of the states lies in shells that aren't named, such as most elements' outer s, or in no orbital, as between the atoms. Most metals' empty p shells aren't projected on, so their neighbours' counts and shares take in part of that weight.", "The d shell of La is wide enough to take in part of the neighbours' states, so its weight in the filled states and at the Fermi level can be too high.", "The f shell of La is empty in the free atom, so its count is mixed in from other states, and its weight in the filled states and at the Fermi level depends much on the projection."], "structure": {"cell": {"a": 10.591, "b": 4.213, "c": 7.086, "beta": 118.95}, "sites": [["La", "4i", 0.3598, 0, 0.2313], ["Cu", "4i", 0.368, 0, 0.7962], ["Zn", "2a", 0, 0, 0], ["Zn", "4i", 0.1421, 0, 0.4274]], "relaxed_in": "r²SCAN", "starting_structure": "a calculated one from the Alexandria database"}, "values": {"filled_shells": {"La 5d": {"electrons_per_atom": 2.7, "centre_eV": -1.84, "lower_mark_eV": -5.4, "upper_mark_eV": -0.2}, "La 4f": {"electrons_per_atom": 0.2, "centre_eV": -1.48, "lower_mark_eV": -4.4, "upper_mark_eV": -0.2}, "Cu 3d": {"electrons_per_atom": 9.7, "centre_eV": -3.29, "lower_mark_eV": -3.8, "upper_mark_eV": -2.7}, "Zn 3d": {"electrons_per_atom": 10.0, "centre_eV": -7.35, "lower_mark_eV": -7.7, "upper_mark_eV": -7.0}}, "states_at_the_fermi_level_per_eV_per_atom": 0.63, "mean_states_per_eV_per_atom_in_ranges_from_the_fermi_level": {"−1.5 to 0 eV": 0.54, "−0.3 to 0 eV": 0.65, "0 to 0.3 eV": 0.62, "0 to 1.5 eV": 0.63}, "shares_at_the_fermi_level_percent": {"La 5d": 57, "La 4f": 5, "Cu 3d": 4, "Zn 3d": 1, "the rest": 33}, "states_at_the_fermi_level_per_eV_per_atom_of_its_element": {"La 5d": 1.25, "La 4f": 0.12, "Cu 3d": 0.081, "Zn 3d": 0.009}}, "ground_state": {"method": "r²SCAN", "program": "our DFT code", "energy_above_hull_meV_per_atom": 36, "magnetic_order": "none"}, "notes_on_the_results": {"notes": ["Within 1.5 eV of the Fermi level the density of states, per eV and atom and averaged over about 0.1 eV, is highest (0.75) at +1.15 eV. Within 1.5 eV of the Fermi level it is lowest (0.35) at −1.20 eV."]}, "run_times": {"this_property": ["Our DFT code, r²SCAN single point with density of states (7 atoms, 10×10×10 k-mesh, 18×18×18 k-mesh for the density of states): 59 s on 16 vCPUs (AMD EPYC)."]}}